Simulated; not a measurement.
{"formula": "Sc2Pd4Sn3", "space_group": "P-3m1", "property": "Mössbauer parameters", "of": {"nucleus": "119Sn"}, "method": {"name": "r²SCAN", "program": "dft", "known_error": "In our tests its isomer shifts missed 27 measured ones by 0.12 mm/s on average, and its splittings were typically a quarter off, and too large for tin(II)."}, "notes": ["The parameters are for atoms at rest. Velocities are for the γ ray of 23.87 keV. The splitting has the sign of eQVzz, for the excited level's tabulated quadrupole moment Q of −132 mb (Stone, IAEA, INDC(NDS)-0833, 2021). A site's number counts its element's sites in the structure's order.", "The isomer shift is against CaSnO₃ or SnO₂, from the density at the nucleus by a straight line that is fitted to the measured shifts of 27 sites. How well it ranks similar crystals hasn't been tested.", "Spin–orbit coupling is left out, which can move the gradients at and beside Sn. In our tests it moved some heavy elements' by next to nothing, and Bi's in Bi₂Se₃ by over half."], "values": {"sites": {"Sn1": {"isomer_shift_mm_per_s": 1.44, "quadrupole_splitting_mm_per_s": -0.24, "Vzz_1e21_V_per_m2": 2.92, "asymmetry": 0, "Vzz_axis": "along c (towards a neighbouring Pd)"}, "Sn2": {"isomer_shift_mm_per_s": 2.04, "quadrupole_splitting_mm_per_s": 1.44, "Vzz_1e21_V_per_m2": -17.4, "asymmetry": 0, "Vzz_axis": "along c (towards a neighbouring Pd)"}}, "mean_isomer_shift_mm_per_s": 1.84}, "structure": {"cell": {"a": 4.74, "c": 8.525}, "sites": [["Sc", "2d", "1/3", "2/3", 0.2173], ["Pd", "2c", 0, 0, 0.3277], ["Pd", "2d", "1/3", "2/3", 0.8952], ["Sn", "1a", 0, 0, 0], ["Sn", "2d", "1/3", "2/3", 0.5795]], "relaxed_in": "r²SCAN", "starting_structure": "a calculated one from the Alexandria database"}, "ground_state": {"method": "r²SCAN", "program": "dft", "energy_above_hull_meV_per_atom": 113, "magnetic_order": "none"}, "notes_on_the_results": {"notes": ["By Löwdin's projections, Sn1's valence shell holds 1.36 s and 3.14 p electrons, of which the p orbital along the axis of Vzz holds 0.98 electrons, and the two across it 1.08 each on average; Sn2's valence shell holds 1.44 s and 2.84 p electrons, of which the p orbital along the axis of Vzz holds 1.09 electrons, and the two across it 0.87 each on average. These counts move charge from anions to cations, so they compare only between sites with like neighbours, and to about 0.03 electron. In our tests such counts followed large changes of a gradient, but not always those of about 10%. In a few test crystals an s electron was worth about +3.6 mm/s of shift, and a p electron −0.4."]}, "run_times": {"this_property": ["r²SCAN single point with electric field gradients, 2 runs (9 atoms): 15 s (1,536 k-points) and 17 s (2,890 k-points) on 16 vCPUs (Intel Xeon).", "r²SCAN single point (9 atoms, 648 k-points): 36 s on 4 vCPUs (Intel Xeon).", "Together these used 11 vCPU-minutes."]}}